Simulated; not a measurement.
{"material": "amorphous Al₆₉Si₃₁ oxide", "family": "silicate glasses and oxynitrides", "design": {"base": "Al", "second": "Si", "second_percent": 31, "third": null, "third_percent": 0, "fourth": null, "fourth_percent": 0, "nitrogen": 0}, "nominal_atomic_percent": {"Al": 25.99, "O": 62.34, "Si": 11.68}, "method": "One cell of this glass, which learned potentials quenched from the melt and DFT then relaxed. One cell's values scatter about the glass's. Springs kept the hot anions from pairing. So fast a quench leaves more disorder than a real glass has, and the composition may really crystallise or unmix. VASP then calculated the cells in r²SCAN+rVV10 at one k-point, without spin. A cell counts as relaxed if no force is over 0.15 eV/Å. A learned potential proposes how the ions follow a strain or a field, and directions in which it slides are pinned. That can leave one cell's modulus a fifth too high. The moduli are Voigt's averages, an upper bound. Neighbours are counted within 1.32 times the cation's usual distance to its three nearest anions, and their means are over the cations. The mean bond length averages each kind of bond's median. The formation energy is from the elements' crystals and molecules, whose runs had their own cutoff and k-meshes, with no correction. The electrons' responses are plain r²SCAN's. The spectrum is of independent electrons on a finer mesh, with the empty bands raised by HSE06's shift. Tauc's line is fitted where α is 30,000 to 200,000 per cm, and no gap is given where it ends well below the cells' lowest transitions. The index is at 633 nm, from ε∞ in a finite field, with that spectrum's dispersion.", "check_against_measurements": {"summary": "Against measurements on dense films and bulk glasses of oxides and oxynitrides, this method's mean error, and its root-mean-square error in a change, were: density 1% low and 5% (45 cases); Young's modulus 18% low and 21% (29 cases); index 1% high and 3% (34 cases); dielectric constant κ 3% low and 37% (76 cases); Tauc gap 13% low and 23% (31 cases, and 1 with no value). Over amorphous materials of all sorts, they were 1% high and 2% for 50 bond lengths, and 1% high and 13% for 53 coordination numbers. No formation energy or thermal conductivity was compared.", "properties": {"density": {"bar": "met", "least_change_taken_as_resolved": "12%"}, "Young's modulus": {"bar": "missed, with an error in a change of 21% (23% among films), against a bar of 11% and 64% for predicting no change", "least_change_taken_as_resolved": "26%"}, "refractive index": {"bar": "missed, with an error in a change of 4.1% among films, against a bar of 3.5% and 19% for predicting no change", "least_change_taken_as_resolved": "7%"}, "dielectric constant κ": {"bar": "missed, with an error in a change of 37% (45% among films), against a bar of 15% and 90% for predicting no change", "least_change_taken_as_resolved": "57%"}, "Tauc gap": {"bar": "missed, with an error in a change of 23%, against a bar of 9% and 39% for predicting no change", "least_change_taken_as_resolved": "26%"}, "mean bond length": {"bar": "missed, with an error in a change of 2.7% among films, against a bar of 2% and 22% for predicting no change", "least_change_taken_as_resolved": "4%"}, "mean coordination number": {"bar": "missed, with an error in a change of 13% (15% among films), against a bar of 10% and 69% for predicting no change", "least_change_taken_as_resolved": "17%"}}}, "atoms_in_the_cell": {"Al": 26, "O": 63, "Si": 12}, "density_g_per_cm3": 2.983, "youngs_modulus_gpa": 131.356, "mean_coordination": 4.395, "mean_bond_length_angstrom": 1.759, "formation_energy_ev_per_atom": -3.12, "static_dielectric_constant": 7.81, "refractive_index": 1.633, "tauc_gap_ev": 5.974, "bulk_modulus_gpa": 88.325, "shear_modulus_gpa": 52.453, "electronic_dielectric_constant": 2.63, "hse06_gap_between_levels_at_gamma_ev": 5.869, "failures": [], "structure_from_the_learned_potential": {"cubic_cell_side_angstrom": 10.462, "positions_angstrom": {"Al": [[2.47, 4.036, 0.882], [6.907, 8.3, 3.845], [8.0, 3.518, 9.65], [2.059, 1.368, 2.224], [5.521, 4.191, 6.022], [5.202, 0.589, 2.875], [0.975, 6.34, 10.458], [1.128, 8.305, 6.204], [2.928, 3.781, 4.036], [4.08, 6.444, 9.826], [8.556, 9.528, 9.433], [4.6, 8.554, 1.613], [1.699, 9.156, 1.087], [4.155, 0.323, 10.361], [8.876, 4.061, 4.846], [5.675, 9.828, 5.809], [1.016, 0.504, 7.758], [10.063, 8.73, 3.65], [8.181, 5.273, 7.166], [4.195, 0.823, 7.643], [7.666, 5.588, 2.805], [5.132, 6.09, 3.68], [2.734, 8.548, 8.779], [9.57, 0.307, 1.963], [2.718, 0.63, 4.81], [7.091, 6.515, 9.718]], "O": [[9.517, 3.082, 10.217], [2.113, 8.983, 4.829], [8.22, 7.85, 9.92], [7.792, 6.402, 1.215], [9.062, 9.543, 0.728], [2.5, 1.607, 7.703], [5.577, 5.528, 10.186], [1.567, 9.259, 7.607], [6.88, 6.433, 4.186], [0.427, 5.727, 8.886], [6.925, 3.462, 0.727], [1.696, 2.939, 10.232], [3.507, 0.698, 3.241], [4.566, 4.442, 4.516], [7.306, 0.21, 9.568], [5.734, 5.129, 2.277], [5.135, 10.222, 1.29], [0.502, 9.503, 2.297], [0.917, 7.206, 3.5], [5.863, 2.163, 2.774], [5.929, 9.948, 4.02], [7.83, 3.82, 3.188], [2.688, 5.633, 0.002], [2.669, 2.521, 5.289], [1.247, 6.65, 6.555], [3.532, 6.73, 4.059], [7.427, 8.969, 5.529], [2.575, 0.259, 0.773], [1.51, 4.774, 4.212], [1.917, 4.208, 7.241], [9.605, 2.529, 4.761], [8.23, 1.423, 1.892], [9.472, 5.441, 3.658], [6.025, 0.49, 7.222], [7.87, 5.112, 8.91], [3.992, 0.242, 5.956], [1.242, 1.091, 3.842], [6.102, 7.436, 8.584], [7.374, 4.218, 5.921], [9.803, 4.72, 6.596], [2.905, 8.478, 2.275], [4.194, 3.554, 0.642], [9.016, 9.387, 7.739], [3.607, 7.088, 8.191], [8.512, 8.218, 2.828], [0.432, 0.652, 6.135], [0.373, 1.46, 1.377], [5.388, 5.681, 6.849], [7.282, 2.579, 8.402], [5.577, 7.747, 2.736], [1.019, 5.124, 1.646], [4.999, 8.271, 6.247], [4.257, 7.997, 0.064], [5.019, 1.471, 9.274], [10.256, 7.173, 1.029], [3.727, 9.975, 8.829], [8.318, 6.952, 6.929], [9.958, 8.446, 5.459], [1.644, 8.145, 10.111], [4.476, 3.053, 6.997], [2.566, 3.068, 2.453], [0.193, 0.899, 9.225], [9.431, 0.033, 3.864]], "Si": [[0.328, 2.133, 10.311], [2.846, 2.985, 6.853], [7.289, 2.614, 2.239], [10.316, 1.135, 4.71], [0.593, 5.548, 3.17], [0.724, 5.353, 7.344], [8.798, 7.817, 1.069], [5.104, 7.155, 7.366], [2.469, 7.826, 3.713], [8.621, 8.437, 6.501], [6.536, 1.197, 8.625], [5.497, 4.362, 0.884]]}}, "structure_relaxed_by_dft": {"cubic_cell_side_angstrom": 10.444, "positions_angstrom": {"Al": [[2.47, 4.028, 0.872], [6.895, 8.288, 3.84], [7.984, 3.517, 9.635], [2.061, 1.359, 2.226], [5.512, 4.17, 6.02], [5.194, 0.595, 2.869], [0.982, 6.329, 0.002], [1.13, 8.294, 6.196], [2.92, 3.771, 4.03], [4.087, 6.444, 9.801], [8.554, 9.516, 9.421], [4.591, 8.544, 1.609], [1.691, 9.139, 1.086], [4.153, 0.326, 10.337], [8.856, 4.062, 4.834], [5.668, 9.816, 5.796], [0.998, 0.499, 7.749], [10.044, 8.712, 3.644], [8.162, 5.267, 7.154], [4.188, 0.834, 7.626], [7.659, 5.586, 2.8], [5.125, 6.075, 3.682], [2.728, 8.543, 8.768], [9.559, 0.308, 1.966], [2.712, 0.623, 4.804], [7.081, 6.505, 9.711]], "O": [[9.499, 3.091, 10.212], [2.117, 8.971, 4.824], [8.216, 7.838, 9.896], [7.777, 6.387, 1.204], [9.065, 9.53, 0.724], [2.482, 1.594, 7.687], [5.568, 5.524, 10.177], [1.56, 9.245, 7.598], [6.868, 6.422, 4.185], [0.423, 5.72, 8.875], [6.916, 3.459, 0.725], [1.696, 2.941, 10.197], [3.501, 0.694, 3.236], [4.558, 4.424, 4.516], [7.277, 0.186, 9.563], [5.717, 5.117, 2.278], [5.129, 10.214, 1.286], [0.508, 9.493, 2.306], [0.914, 7.195, 3.494], [5.852, 2.169, 2.773], [5.927, 9.937, 4.007], [7.828, 3.819, 3.173], [2.701, 5.632, 0.01], [2.662, 2.509, 5.277], [1.252, 6.638, 6.534], [3.519, 6.699, 4.046], [7.417, 8.958, 5.52], [2.572, 0.256, 0.77], [1.498, 4.757, 4.21], [1.912, 4.202, 7.232], [9.582, 2.532, 4.751], [8.217, 1.416, 1.879], [9.451, 5.443, 3.65], [6.021, 0.488, 7.204], [7.851, 5.106, 8.894], [3.987, 0.237, 5.944], [1.236, 1.085, 3.838], [6.075, 7.419, 8.581], [7.358, 4.208, 5.911], [9.784, 4.714, 6.585], [2.899, 8.459, 2.267], [4.188, 3.528, 0.628], [9.017, 9.38, 7.729], [3.589, 7.082, 8.169], [8.492, 8.201, 2.819], [0.42, 0.65, 6.13], [0.377, 1.465, 1.383], [5.368, 5.657, 6.848], [7.294, 2.562, 8.382], [5.559, 7.735, 2.738], [1.024, 5.111, 1.639], [4.999, 8.248, 6.217], [4.238, 8.002, 0.057], [5.015, 1.478, 9.254], [10.251, 7.155, 1.045], [3.728, 9.964, 8.806], [8.309, 6.942, 6.914], [9.95, 8.436, 5.448], [1.631, 8.134, 10.092], [4.468, 3.026, 6.99], [2.562, 3.065, 2.442], [0.178, 0.897, 9.219], [9.401, 0.034, 3.858]], "Si": [[0.327, 2.137, 10.298], [2.833, 2.974, 6.844], [7.281, 2.611, 2.229], [10.289, 1.136, 4.703], [0.59, 5.538, 3.162], [0.722, 5.348, 7.331], [8.792, 7.804, 1.064], [5.089, 7.14, 7.347], [2.465, 7.81, 3.706], [8.613, 8.429, 6.489], [6.533, 1.187, 8.609], [5.482, 4.351, 0.885]]}}, "run_times": ["melt and quench on the learned potential PET-MAD-S 1.6, 6 runs (98 to 101 atoms): 2,888 to 3,543 s each on 4 vCPUs (Intel Xeon).", "r²SCAN+rVV10 relaxation in VASP, 6 runs (98 to 101 atoms): 196 to 472 s each on 16 vCPUs (AMD EPYC, Intel Xeon).", "r²SCAN response to a field in VASP, 4 runs (98 to 101 atoms): 432 to 685 s each on 16 vCPUs (AMD EPYC, Intel Xeon).", "r²SCAN+rVV10 force constants in VASP, 4 runs (98 to 101 atoms): 333 to 536 s each on 16 vCPUs (AMD EPYC, Intel Xeon).", "r²SCAN+rVV10 elastic constants in VASP, 5 runs (98 to 101 atoms): 475 to 720 s each on 16 vCPUs (AMD EPYC, Intel Xeon).", "HSE06 levels in VASP, 4 runs (98 to 101 atoms): 95 to 150 s each on 16 vCPUs (AMD EPYC, Intel Xeon).", "r²SCAN optical spectrum in VASP, 4 runs (98 to 101 atoms): 277 to 398 s each on 16 vCPUs (Intel Xeon).", "r²SCAN response to a field in VASP (again, by damped steps, as the Born charges had missed their sum rule) (101 atoms): 939 s on 16 vCPUs (Intel Xeon).", "r²SCAN+rVV10 elastic constants in VASP, with no result: 821 s on 16 vCPUs (AMD EPYC)."]}